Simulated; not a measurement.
{"series": "addition to dangling bonds, as the face changes (reaction: SiH₂(g) → SiH₂*; crystal: 4H-SiC; cover of the other sites: H; site: an atom of a step's edge and a top atom bonded to it)", "what_changes": "the face", "about": "These values are gathered from the members' own records, and the series may have further members that aren't given here. A pair of members is compared in the methods that have both. The methods disagree on it if two put it in opposite orders, each by more than any stated margin, and it's otherwise too close to tell if one is within that margin. Signs are counted likewise. A percentage is null where the mean size is within the margin. Agreement between methods doesn't show that they're right.", "quantities": [{"quantity": "the largest rise on the whole way from the reactants to the products, any desorption included, in eV", "methods_and_checks": ["Plane-wave PAW DFT on slabs in the DFT code, with no zero-point terms. A learned potential proposed the structures, r²SCAN+rVV10 converged them, and any other method is a single point on those. This sort of step missed our check against measurements. Against the measured activation energy of acetylene's sticking on Si(001), with zero-point terms added and the lowest of our mechanisms, r²SCAN+rVV10 was 0.50 eV too low (311% of its size). On the same structures the error was 0.48 eV (302%) in HSE06-D3(BJ), 0.41 eV (255%) in rev-vdW-DF2, 0.01 eV (6%) in RPBE. An apparent activation energy of sticking is only a rough measure of the saddle's energy from the gas. RPBE has no dispersion term, so can put a state that dispersion binds, as it does a large adsorbed molecule, far too high. The methods' agreement is therefore also counted without it."], "members": [{"member": "(000-1) with bilayer steps, at an atom of a step's edge and a top atom bonded to it (bare Si and bare C)", "note": "No saddle was found. Its own record lists a doubt.", "r²SCAN+rVV10": 0.0}, {"member": "(0001) with bilayer steps, at an atom of a step's edge and a top atom bonded to it (bare C and bare Si)", "note": "No saddle was found. Its own record lists a doubt.", "r²SCAN+rVV10": 0.0}]}, {"quantity": "the reaction energy, in eV", "methods_and_checks": ["Plane-wave PAW DFT on slabs in the DFT code, with no zero-point terms. A learned potential proposed the structures, r²SCAN+rVV10 converged them, and any other method is a single point on those. This sort of step missed our check against measurements. Against the measured activation energy of acetylene's sticking on Si(001), with zero-point terms added and the lowest of our mechanisms, r²SCAN+rVV10 was 0.50 eV too low (311% of its size). On the same structures the error was 0.48 eV (302%) in HSE06-D3(BJ), 0.41 eV (255%) in rev-vdW-DF2, 0.01 eV (6%) in RPBE. An apparent activation energy of sticking is only a rough measure of the saddle's energy from the gas. RPBE has no dispersion term, so can put a state that dispersion binds, as it does a large adsorbed molecule, far too high. The methods' agreement is therefore also counted without it."], "members": [{"member": "(000-1) with bilayer steps, at an atom of a step's edge and a top atom bonded to it (bare Si and bare C)", "note": "Its own record lists a doubt.", "r²SCAN+rVV10": -3.49, "HSE06-D3(BJ)": -3.59, "rev-vdW-DF2": -3.18, "RPBE": -2.73, "ωB97M-V": -3.23}, {"member": "(0001) with bilayer steps, at an atom of a step's edge and a top atom bonded to it (bare C and bare Si)", "note": "Its own record lists a doubt.", "r²SCAN+rVV10": -3.57, "HSE06-D3(BJ)": -3.68, "rev-vdW-DF2": -3.27, "RPBE": -2.77, "ωB97M-V": -3.32}], "agreement": {"margin": 0.03, "all methods but RPBE": {"on_each_member's_sign": {"agree": 2, "disagree": 0}, "on_each_pair's_order": {"agree": 1, "disagree": 0}}, "all methods": {"on_each_member's_sign": {"agree": 2, "disagree": 0}, "on_each_pair's_order": {"agree": 1, "disagree": 0}}, "HSE06-D3(BJ) against r²SCAN+rVV10": {"on_each_member's_sign": {"agree": 2, "disagree": 0}, "on_each_pair's_order": {"agree": 1, "disagree": 0}, "mean_difference": -0.105, "mean_absolute_difference_as_percent_of_the_mean_size": 3.0, "mean_absolute_difference_in_changes_between_members_as_percent_of_their_mean_size": 12.5}, "rev-vdW-DF2 against r²SCAN+rVV10": {"on_each_member's_sign": {"agree": 2, "disagree": 0}, "on_each_pair's_order": {"agree": 1, "disagree": 0}, "mean_difference": 0.305, "mean_absolute_difference_as_percent_of_the_mean_size": 8.6, "mean_absolute_difference_in_changes_between_members_as_percent_of_their_mean_size": 12.5}, "ωB97M-V against r²SCAN+rVV10": {"on_each_member's_sign": {"agree": 2, "disagree": 0}, "on_each_pair's_order": {"agree": 1, "disagree": 0}, "mean_difference": 0.255, "mean_absolute_difference_as_percent_of_the_mean_size": 7.2, "mean_absolute_difference_in_changes_between_members_as_percent_of_their_mean_size": 12.5}, "RPBE against r²SCAN+rVV10": {"on_each_member's_sign": {"agree": 2, "disagree": 0}, "on_each_pair's_order": {"agree": 1, "disagree": 0}, "mean_difference": 0.78, "mean_absolute_difference_as_percent_of_the_mean_size": 22.1, "mean_absolute_difference_in_changes_between_members_as_percent_of_their_mean_size": 50.0}}}]}